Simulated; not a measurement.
{"formula": "Cu2GaBSe4", "space_group": "I-4", "property": "elastic stiffness", "method": {"name": "r²SCAN, from the stresses under strains of about 1% with the atoms relaxed, at 0 K", "program": "dft", "known_error": "In our tests of r²SCAN on semiconductors and insulators without moments, the bulk modulus was typically 6% from the measured one (167 crystals), and the shear modulus 4%, mostly too high (57)."}, "notes": ["The constants are the independent ones, in Voigt's notation, with x along a and y in the plane of a and b.", "The first three moduli are a polycrystal's, as Hill's means of Reuss's and Voigt's bounds, and they give the sound speeds and the Debye temperature. The hydrostatic bulk modulus is a single crystal's, in the limit of zero pressure. The minimum conductivity is Cahill's estimate of what vibrations alone would carry in the same solid fully disordered, at high temperature, and isn't the crystal's.", "An elastically stable crystal can still have unstable vibrations.", "The remaining notes are on the crystal's structure and ground state.", "r²SCAN puts Cu's and Ag's filled d levels too high, so such a compound's gap is typically 0.6 to 1.1 eV too narrow, and can close."], "values": {"bulk_modulus_GPa": 81.4, "shear_modulus_GPa": 40.3, "young_modulus_GPa": 104, "poisson_ratio": 0.29, "elastically_stable": true, "elastic_constants_GPa": {"C11": 117, "C12": 60.7, "C13": 65.0, "C33": 117, "C44": 53.0, "C66": 53.0, "C16": -1.0}, "density_g_per_cm3": 5.63, "hydrostatic_bulk_modulus_GPa": 81.4, "bulk_modulus_bounds_GPa": [81.4, 81.4], "shear_modulus_bounds_GPa": [38.0, 42.5], "universal_anisotropy_index": 0.59, "bulk_over_shear_modulus": 2.02, "young_moduli_along_x_y_z_GPa": [73.8, 73.8, 69.2], "linear_compressibilities_along_x_y_z_per_TPa": [4.19, 4.19, 3.91], "longitudinal_sound_speed_km_per_s": 4.9, "transverse_sound_speed_km_per_s": 2.67, "mean_sound_speed_km_per_s": 2.98, "debye_temperature_K": 331, "minimum_lattice_thermal_conductivity_W_per_m_K": 0.79}, "structure": {"cell": {"a": 5.434, "c": 10.452}, "sites": [["Cu", "2a", 0, 0, 0], ["Cu", "2c", 0, 0.5, 0.25], ["Ga", "2b", 0, 0, 0.5], ["B", "2d", 0, 0.5, 0.75], ["Se", "8g", 0.2204, 0.2728, 0.8635]], "relaxed_in": "r²SCAN", "starting_structure": "a calculated one, made by putting other elements into a structure from the Materials Project or the Crystallography Open Database and relaxing it with the learned potential PET-OMat"}, "ground_state": {"method": "r²SCAN", "program": "dft", "energy_above_hull_meV_per_atom": 36, "magnetic_order": "none"}, "run_times": {"this_property": ["r²SCAN relaxation in a fixed cell for the elastic constants, 4 runs (8 atoms, 128 k-points): from 14 s (4 steps) to 27 s (5 steps) on 16 vCPUs (AMD EPYC), summing to 78 s.", "r²SCAN relaxation in a fixed cell for the elastic constants (8 atoms, 128 k-points, 2 steps): 17 s on 4 vCPUs (AMD EPYC).", "Together these used 22 vCPU-minutes."]}}